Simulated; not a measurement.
{"formula": "Zr9Mo4Ru", "space_group": "P6_3/mmc", "property": "electric field gradients and quadrupole couplings", "method": {"name": "r²SCAN", "program": "dft", "known_error": "In our tests on 74 crystals, 83 quadrupole couplings of various elements lay typically 10% from the measured ones, and within 25% four times in five, though small ones can be far off."}, "notes": ["The gradients are for atoms at rest. Vzz is the tensor's principal value of largest size. A coupling is the size of eQVzz/h, for the isotope's tabulated quadrupole moment Q (Stone, IAEA, INDC(NDS)-0833, 2021). A site's number counts its element's sites in the structure's order."], "caution": "Some of these results are doubtful; see the notes after them.", "structure": {"cell": {"a": 8.837, "c": 8.463}, "sites": [["Zr", "6h", 0.5431, 0.0862, 0.25], ["Zr", "12k", 0.1992, 0.3984, 0.0548], ["Mo", "2a", 0, 0, 0], ["Mo", "6h", 0.8908, 0.7816, 0.25], ["Ru", "2c", "1/3", "2/3", 0.25]], "relaxed_in": "r²SCAN", "starting_structure": "a guess, made by putting other elements into another crystal's structure, and relaxing or resizing it with learned potentials"}, "values": {"sites": {"Zr1": {"Vzz_1e21_V_per_m2": -8.5, "asymmetry": 0.45, "isotope": "91Zr", "quadrupole_coupling_size_MHz": 36.2, "highest_NQR_line_MHz": 10.5}, "Zr2": {"Vzz_1e21_V_per_m2": 3.02, "asymmetry": 0.67, "isotope": "91Zr", "quadrupole_coupling_size_MHz": 12.9, "highest_NQR_line_MHz": 3.6}, "Mo1": {"Vzz_1e21_V_per_m2": 8.17, "asymmetry": 0.0, "Vzz_axis": "along c", "isotope": "95Mo", "quadrupole_coupling_size_MHz": 4.35, "highest_NQR_line_MHz": 1.3}, "Mo2": {"Vzz_1e21_V_per_m2": 4.09, "asymmetry": 0.53, "Vzz_axis": "along c", "isotope": "95Mo", "quadrupole_coupling_size_MHz": 2.18, "highest_NQR_line_MHz": 0.622}, "Ru": {"Vzz_1e21_V_per_m2": 10.3, "asymmetry": 0.0, "isotope": "101Ru", "quadrupole_coupling_size_MHz": 114, "highest_NQR_line_MHz": 34.2}}}, "ground_state": {"method": "r²SCAN", "program": "dft", "energy_above_hull_meV_per_atom": 33, "magnetic_order": "none"}, "notes_on_the_results": {"notes": ["By Löwdin's projections, Mo1's d orbitals hold 5.36 electrons, and dxy + dx²−y² − (dxz + dyz)/2 − dz² is −0.06, with z along the axis of Vzz; Mo2's d orbitals hold 5.40 electrons, and dxy + dx²−y² − (dxz + dyz)/2 − dz² is 0.00, with z along the axis of Vzz. These counts move charge from anions to cations, so they compare only between sites with like neighbours, and to about 0.03 electron. A positive imbalance makes Vzz more positive, but uneven p orbitals, which aren't counted, often outweigh it.", "At Zr1, Zr2 and Ru, a coarser mesh of k-points may change the gradient by up to a quarter, or by 0.04 × 10²¹ V/m² where it is small."]}, "run_times": {"this_property": ["r²SCAN single point with electric field gradients, 2 runs (28 atoms): 18 s (5×5×5 k-mesh) and 43 s (6×6×6 k-mesh) on 16 vCPUs (Intel Xeon).", "r²SCAN single point (28 atoms, 6×6×6 k-mesh): 56 s on 16 vCPUs (Intel Xeon).", "Together these used 31 vCPU-minutes."]}}